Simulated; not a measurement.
{"fragment": "Ir(acac)(CO)2", "formula": "IrC7H7O4", "covered_by": "CO*, 9 in the cell, or 5.6 a nm²", "abbreviations": {"acac": "acetylacetonate, C5H7O2"}, "face": "Ir(111)", "about": "Part of a network of reactions for the thermal atomic layer deposition of Ir on itself. The slab was cut from the crystal at rev-vdW-DF2's lattice (a = 3.859 Å), and is 11.1 Å thick, with its lowest 67% of atoms held. In rev-vdW-DF2's tests of this slab with Cl, CO and an adatom, a finer k-mesh than the energies' moved an energy of adsorption by up to 0.02 eV (1.0%), a wider cell (where the site was the same) by 0.05 eV (2.3%), and more held layers by 0.06 eV (2.9%), where the percentages are of those energies' mean size.", "method": "Plane-wave PAW DFT in our DFT code. rev-vdW-DF2 made the structures and vibrations, from starts that learned potentials proposed, and r²SCAN+rVV10, optB88-vdW and RPBE are single points on those structures. optB88-vdW is close kin to rev-vdW-DF2, so their agreement shows little. RPBE has no dispersion, so it binds large fragments too weakly, to the slab and to each other. A star marks what is adsorbed. Energies are electronic, with no zero-point energy unless they say so. PET-MAD ran with D3 dispersion. The slab is Ir150, with its lowest 100 atoms held, in a cell of 1.61 nm² by 32.5 Å, with a dipole correction. Its k-mesh is 2×2 shifted for structures and 3×3 shifted for energies, which are extrapolated from a Gaussian smearing of 0.2 eV. Each energy had a search for lower electronic states. rev-vdW-DF2's also tested for a magnet, and the other methods have spin only where it found one. In a bond or a structure the slab's atoms are marked (s) and the layer's (l), and z is from the slab's highest atom under the layer alone. Atoms count as bonded within 1.22 times the sum of their covalent radii plus 0.1 Å, and hollows of different stacking aren't told apart. Wavenumbers are with the slab held still, so by the reduced mass the stretch of a bond to one of its atoms is too low, by up to about half where that atom is much the lighter. The layer is held still too, so the stretch of a heavy atom's bond to one of its light atoms can be several times too low. The layer's copies are spectators, and whatever the equation names is added to them. Every structure has that same count, which stay whole on the slab but are arranged anew, and its energy is taken against the layer alone, as its own search arranged it, which needn't be the lowest way. What is added can squeeze the spectators into the rest of a small cell, which can cost more than on a wide face at this coverage. Only a metal atom that is added, bare or in a complex, may bond to spectators, and not if one of its ligands is their like. Any other bond to one counts as another species, and so as another step. Whether such a layer would form, or last at a process's temperature, isn't tested here.", "the_layer_alone_in_rev-vdW-DF2": {"copies_by_their_bonds": {"C to 1 Ir": 9}}, "known_errors": ["Against 9 binding energies of H, O and small molecules on Ru, Rh and Ir, derived from measurements, the mean absolute error was 0.33 eV (29% of the mean size) in rev-vdW-DF2, 0.49 (43%) in r²SCAN+rVV10, 0.33 (29%) in optB88-vdW and 0.29 (25%) in RPBE. In rev-vdW-DF2, all of them were too strong. RPBE's error is mostly that of NH₃ and two alkanes, which it binds too weakly or not at all. In rev-vdW-DF2, 7 differences between them of over 0.2 eV (0.61 on average) were 25% off, and 100% had the right sign. So rev-vdW-DF2 missed our pass mark (0.2 eV and 25%, with differences under 50% off and 85% right in sign). Trends between faces are barely tested. No measured case had a halogen, a precursor or a large ligand, or was on Mo or a compound.", "In all 26 whole reactions that were checked against tabulated enthalpies (of metal halides, carbonyls and RuO₄), all four methods put the way from the gaseous precursor to the film too far uphill, by a mean 1.6 to 1.9 eV a molecule (47% to 57% of the mean size). Their spread doesn't show this error, and how it's shared among the steps is unknown.", "That check is of clean faces. Among spectators only two values were checked, water's binding among O on Ru and CO's barrier to burning among O on Rh (with 0.44 of a layer, against the measured 0.5), and the mean absolute error was 0.18 eV (20% of the mean size) in rev-vdW-DF2, 0.33 (37%) in r²SCAN+rVV10, 0.18 (21%) in optB88-vdW and 0.27 (30%) in RPBE. These are too few for a pass.", "A lower arrangement may exist. A fragment that is no step's reactant has seldom had such a start.", "Of 161 random states and tops on covered faces, a search twice as long from another seed found one lower by over 0.1 eV for 29 (18%), by 1.12 eV at most, and only a higher one for 25. It found one for 1 of the 2 that had none.", "In 14 random cases with no spin in the narrower cells, VASP's r²SCAN+rVV10 gave the saddles' heights over their two ends within 0.008 eV of this program's on average (1.0% of their mean size), and 0.04 eV at worst."], "search": "The learned potential PET-MAD relaxed 56 starts, and then 32 changes to the lowest. The starts brought the free molecule down onto the layer or into a hole in it, or took its poses from the clean face, so a lower form may lie behind a barrier. Another learned potential relaxed the lowest again. DFT relaxed 5 of the proposed structures.", "reaction": "Ir(acac)(CO)2(g) → Ir(acac)(CO)2*", "its_energy_eV": {"covered": {"rev-vdW-DF2": -2.1, "r²SCAN+rVV10": -2.68, "optB88-vdW": -2.16, "RPBE": 0.36, "range": "3.04 eV, 167% of their mean size (0.58 eV without RPBE)", "signs": "differ, but only by RPBE's"}, "clean": {"rev-vdW-DF2": -2.99, "r²SCAN+rVV10": -3.57, "optB88-vdW": -3.0, "RPBE": -0.96}}, "rise_from_the_clean_face_eV": {"rev-vdW-DF2": 0.89, "r²SCAN+rVV10": 0.89, "optB88-vdW": 0.84, "RPBE": 1.33, "range": "0.49 eV, 50% of their mean size (0.05 eV without RPBE)", "signs": "agree"}, "entrance": "PET-MAD pressed the molecule through the layer onto the slab and lifted it off in several ways, and DFT relaxed only the highest point of the lowest one or two, with the height of its centre held and springs that keep its bonds from stretching far, which can raise it. A point whose layer then moved by over 0.8 Å is passed over, so the easiest way in may be lower. It lay 4.1 Å from the slab, and at -0.24 eV against the free molecule in rev-vdW-DF2. So no clear barrier over the gas was seen, but the potential may hide one further in.", "in_rev-vdW-DF2": {"bonded": "Ir to 3 Ir; C to 1 Ir (×2)", "bonded_on_the_clean_face": "Ir to 3 Ir; C to 1 Ir (×2)", "bonds_to_the_slab_Å": {"Ir1–Ir(s)": [2.63, 2.73, 2.75], "C16–Ir(s)": [1.95], "C18–Ir(s)": [1.95]}, "own_bonds_Å": {"C2–C6": 1.5, "Ir1–O7": 2.04, "C6–O7": 1.29, "C6–C8": 1.4, "C8–C10": 1.4, "C10–C11": 1.5, "Ir1–O15": 2.03, "C10–O15": 1.29, "Ir1–C16": 2.07, "C16–O17": 1.18, "Ir1–C18": 2.07, "C18–O19": 1.18}, "bader_charge_e": -0.06, "bader_charges_e": {"Ir1": 0.75, "C2": 0.03, "C6": 0.71, "O7": -1.05, "C8": -0.01, "C10": 0.71, "C11": 0.02, "O15": -1.05, "C16": 0.83, "O17": -1.07, "C18": 0.83, "O19": -1.08}, "work_function_eV": {"the_layer_alone": 6.1, "with_it": 5.15}, "wavenumbers_cm-1": "44 66 68 75 78 91 104 108 117 120 167 186 203 226 232 250 260 275 381 421 422 447 459 485 509 533 548 599 647 674 784 935 944 1003 1012 1016 1021 1177 1270 1342 1348 1351 1409 1417 1424 1433 1517 1522 1801 1811 2958 2964 3023 3028 3061 3067 3126", "to_the_nearest_spectators_Å": ["H14–O(l) 2.51", "H5–O(l) 2.70", "C10–O(l) 2.89"], "structure_Å": "Ir1 0.00 0.00 2.06; C2 -0.31 3.05 5.09; H3 0.77 3.08 5.29; H4 -0.86 3.15 6.03; H5 -0.53 3.91 4.43; C6 -0.63 1.77 4.39; O7 -0.15 1.69 3.19; C8 -1.37 0.77 5.02; H9 -1.72 0.97 6.03; C10 -1.77 -0.43 4.43; C11 -2.68 -1.38 5.14; H12 -2.84 -1.09 6.18; H13 -2.27 -2.40 5.09; H14 -3.66 -1.40 4.63; O15 -1.42 -0.83 3.25; C16 1.91 0.78 1.91; O17 2.62 1.09 2.79; C18 0.47 -2.01 1.90; O19 0.70 -2.76 2.78; Ir(s) -1.09 0.64 -0.25; Ir(s) 0.25 -1.76 -0.02; Ir(s) 1.64 0.70 -0.02; O(l) -5.33 -2.24 2.95; O(l) 1.14 5.42 2.96; O(l) -3.94 0.77 2.95"}, "run_times": ["a search for a fragment's layers with the learned potential PET-MAD (212 atoms): 5,103 s on 16 vCPUs (AMD EPYC).", "anneals by molecular dynamics, and relaxations with a learned potential, and not DFT (168 atoms): 141 s on one shared H100.", "relaxations with a learned potential, and not DFT, 2 runs (168 to 187 atoms): 1 to 3 s each on one shared H100.", "rev-vdW-DF2 relaxation of a slab in our DFT code, 9 runs (168 to 187 atoms): 200 to 2,110 s each on 16 vCPUs (AMD EPYC, Intel Xeon).", "a run of our DFT code that needed more memory, 5 runs (168 to 187 atoms): 259 to 582 s each on 16 vCPUs (AMD EPYC, Intel Xeon).", "rev-vdW-DF2 single point on a slab in our DFT code, with a search for lower electronic states, 3 runs (168 atoms): 722 to 2,904 s each on 32 vCPUs (AMD EPYC, Intel Xeon).", "a search for a fragment's poses with the learned potential PET-MAD (169 atoms): 3,458 s on 16 vCPUs (AMD EPYC).", "a search for a fragment's poses among spectators with the learned potential PET-MAD (187 atoms): 2,401 s on 16 vCPUs (AMD EPYC).", "r²SCAN+rVV10 single point on a slab in our DFT code, with a search for lower electronic states, 4 runs (168 to 187 atoms): 895 to 3,039 s each on 16 vCPUs (AMD EPYC, Intel Xeon).", "optB88-vdW single point on a slab in our DFT code, with a search for lower electronic states, 4 runs (168 to 187 atoms): 353 to 475 s each on 16 vCPUs (AMD EPYC, Intel Xeon).", "RPBE single point on a slab in our DFT code, with a search for lower electronic states, 4 runs (168 to 187 atoms): 226 to 494 s each on 16 vCPUs (AMD EPYC, Intel Xeon).", "rev-vdW-DF2 single point on a slab in our DFT code, with a search for lower electronic states, 2 runs (168 atoms): 134 to 229 s each on 16 vCPUs (AMD EPYC, Intel Xeon).", "a run of our DFT code that needed more memory, 2 runs (187 atoms): 846 to 1,082 s each on 32 vCPUs (Intel Xeon).", "rev-vdW-DF2 single point on a slab in our DFT code, with a search for lower electronic states, 2 runs (187 atoms): 1,355 to 1,675 s each on 60 vCPUs (Intel Xeon).", "rev-vdW-DF2 force constants of an adsorbate by finite differences in our DFT code, 4 runs (187 atoms): 1,621 to 3,614 s each on 16 vCPUs (AMD EPYC, Intel Xeon).", "rev-vdW-DF2 relaxation with a molecule's height held in our DFT code, with the learned potential PET-MAD choosing the steps, 2 runs (187 atoms): 659 to 1,023 s each on 16 vCPUs (AMD EPYC)."]}